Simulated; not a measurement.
{"formula": "LiTlCl4", "space_group": "C2/m", "property": "band gap under pressure", "method": {"name": "r²SCAN+rVV10, from cells of slightly less and more volume with the shape and atoms relaxed, at 0 K", "program": "dft", "known_error": "In our tests of r²SCAN on nine mostly stiff crystals without moments, the gap's dE/d ln V was on average 1.0 eV from the measured one and its dE/dP 7 meV per GPa, though a soft crystal's error per GPa can be many times that."}, "notes": ["Its molecules, chains or layers are only weakly bound to one another, so the modulus, and any slope per GPa, is rough.", "The slopes leave out spin–orbit coupling, which can change them.", "The remaining notes are on the crystal's structure and ground state.", "The gap of a halide in r²SCAN+rVV10 is typically 25 to 35% too narrow, by our tests."], "caution": "The crystal's structure or ground state is in some doubt; see the notes after the results.", "values": {"gap_slope_with_pressure_meV_per_GPa": -70.1, "gap_slope_with_log_volume_eV": 1.23, "least_direct_gap_slope_with_log_volume_eV": 1.41, "hydrostatic_bulk_modulus_GPa": 17.5}, "structure": {"cell": {"a": 13.167, "b": 3.846, "c": 6.352, "beta": 117.42}, "sites": [["Li", "2a", 0, 0, 0], ["Tl", "2d", 0, 0.5, 0.5], ["Cl", "4i", 0.1278, 0, 0.7994], ["Cl", "4i", 0.3826, 0, 0.714]], "relaxed_in": "r²SCAN+rVV10", "starting_structure": "a calculated one from the Alexandria database"}, "ground_state": {"method": "r²SCAN+rVV10", "program": "dft", "energy_above_hull_meV_per_atom": 1, "band_gap_eV": 2.44, "band_gap_with_spin_orbit_eV": 2.45, "magnetic_order": "none"}, "notes_on_the_results": {"notes": ["With 2% less and more volume (steps of 0.02 in ln V), and the shape and atoms relaxed, the pressure changes by +0.38 and −0.32 GPa, which is a bulk modulus of 17.5 GPa. Each 1% of volume changes a by 0.51%, b by 0.19% and c by 0.20%, and the angles too.", "The r²SCAN+rVV10 gap changes by −24 meV when squeezed and by +25 meV when stretched, so dE/d ln V is 1.23 eV and dE/dP is −70.1 meV per GPa.", "The least direct gap changes by −27 meV when squeezed and by +29 meV when stretched, so its dE/d ln V is 1.41 eV and its dE/dP is −80.1 meV per GPa.", "The remaining notes are on the crystal's structure and ground state.", "Learned potentials relaxed some other structures of this formula and put them higher, and DFT didn't calculate them, so one may still be lower."]}, "run_times": {"this_property": ["r²SCAN+rVV10 relaxation in a fixed cell, 9 runs (6 atoms, 288 k-points): from 4 s (2 steps) to 13 s (4 steps) on 16 vCPUs, summing to 73 s.", "r²SCAN+rVV10 single point with band energies, 3 runs (6 atoms): from 12 s (72 k-points, bands at 75 k-points) to 12 s (60 k-points, bands at 76 k-points) on 4 vCPUs (Intel Xeon), summing to 36 s.", "Together these used 22 vCPU-minutes."]}}